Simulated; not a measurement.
{"material": "amorphous SiO₂/largely crystalline HfO₂ with an oxide layer of 75% Sm and 25% Ti", "family": "dipole layers between amorphous silica and largely crystalline hafnia", "design": {"dopant": "Ti", "codopant": "Sm", "share": 75}, "added_cations_1e14_per_cm2": {"Sm": 5.44, "Ti": 1.81}, "method": "Learned potentials made this structure. NEP89 quenched the two films, and PET-MAD relaxed them, and then, with every mass set to 25 u, melted the middle of the stack at 5000 K, held it at 3200 K for 4.5 ps, cooled it to 1400 K in 9 ps and then to 100 K, and relaxed it. r²SCAN in our DFT code at 500 eV (PAW, Γ point, dipole correction) then relaxed it for up to 12 steps, towards 0.12 eV/Å. Atoms tagged 0 stayed where the potentials put them, and those tagged 2 moved as one body. The undoped stacks' and crystalline oxides' values were calculated beforehand in our DFT code, with the same PAW files. A threshold shift is the vacuum step of a blank, which is the same stack with a layer of HfO₂, less this stack's. The learned potential is poor for open 4f shells, so it melted Y in place of Sm, and only the DFT relaxation tells the two apart. There Sm is trivalent, with its 4f electrons held in the core, so their levels are left out of the gap.", "check_against_measurements": "This method missed its check: for six elements, differences between mean shifts were 0.32 V off, where 0.25 was allowed and predicting no change gives 0.44. That supports a large change's direction, and not its size. The other quantities are unchecked. No measured shift was compared for Sm. Measured with Ti alone, in other stacks: about +0.25 V for 1 nm of its oxide (Maeng et al., Applied Physics Letters 96, 082905, 2010).", "limits": "There is no silicon channel, gate metal or fixed charge, and the layer was put at the interface by hand. The potentials have no explicit long-range electrostatics. PET-MAD's energies favour large dipoles more than r²SCAN's do, so it probably exaggerates differences between layers. The slab's free faces can set its gap. The melt's height is fixed by an assumed volume for each oxide, which the added thickness mostly repeats.", "note": "This is one small glass. Its step scatters from glass to glass by 0.6 to 1.2 V, depending on the layer, so only the mean of many is a prediction. A state's shares are as our DFT code divides it among the atoms, and another division would give other shares.", "caution": "Some of these results are doubtful; see the notes after them.", "zero_of_the_shifts": "The blank only adds HfO₂ to HfO₂, which should shift nothing, yet its vacuum step lies 0.26 ± 0.05 V from that of the stack with no layer, for an unknown cause. So the zero of these shifts is unsure by about that much, and those from the blank were mostly more negative than the measured ones.", "threshold_shift_of_all_cells_V": {"mean": -0.375, "standard_error": 0.073, "cells": 128, "mean_from_the_stack_with_no_layer": -0.11}, "r2SCAN": {"vacuum_step_hafnia_less_silica_eV": -0.673, "slab_gap_eV": 3.408, "highest_filled_state_shares": {"Si": 0.0, "O": 0.96, "Hf": 0.04, "Ti": 0.0, "Sm": 0.0}, "lowest_empty_state_shares": {"Si": 0.0, "O": 0.24, "Hf": 0.07, "Ti": 0.67, "Sm": 0.02}, "threshold_shift_V": -0.719, "largest_force_left_eV_per_angstrom": 0.094, "dopants": {"Sm": {"effective_coordination_number": 5.67, "oxygen_bond_angstrom": 2.356, "share_of_its_oxygens_on_Si": 0.35, "share_of_its_oxygens_on_Hf": 0.62}, "Ti": {"effective_coordination_number": 3.97, "oxygen_bond_angstrom": 1.852, "share_of_its_oxygens_on_Si": 0.0, "share_of_its_oxygens_on_Hf": 0.67}}, "Si_O_Si_bridges": 44, "oxygens_on_one_Si": 8, "O_O_bonds": 0}, "structure_from_the_learned_potentials": {"cell_angstrom": [10.5, 10.5, 29.0], "elements": "Si O O O O O O O O O Si Si O Si O O O O O Si O O Si Si Si O O Si O O O O O Si Si Si Si O O O Si O Si O O Si O Si O O O O O O O Si Si O O Si O Si Si O O Si O O O O O Si Hf Hf O Hf Hf O O O Hf O Hf O O O O O O O O O O O Hf Hf O O O O O O O O O O O Hf O O O Hf O Hf Hf O Hf O O Hf O Hf Hf O O Hf O O Hf O O Hf Hf O Hf O O O Hf O Hf O O Hf O Ti Sm Sm Sm Sm O O O O O O O O O O Sm Sm O Ti O", "tags": "010010000000111110100001100110100011110101010110101010110010011000011110111212122212222222211122112221121221121212111212122211122111212111121221111111111111111111111", "positions_angstrom": [[1.001, 0.464, 6.129], [0.604, 9.149, 9.875], [0.733, 9.462, 5.502], [10.414, 1.648, 5.787], [2.698, 8.17, 10.95], [9.079, 9.995, 8.466], [3.467, 5.588, 7.341], [7.79, 6.24, 5.141], [2.524, 7.428, 5.516], [0.857, 7.606, 7.453], [3.625, 1.691, 6.592], [9.263, 5.832, 5.723], [1.098, 2.836, 11.54], [4.016, 9.08, 11.166], [9.004, 1.986, 12.14], [7.11, 3.952, 11.971], [7.346, 6.566, 11.547], [1.061, 4.887, 7.69], [4.042, 5.506, 15.04], [0.24, 6.236, 8.083], [2.949, 3.075, 7.079], [9.174, 3.035, 7.82], [0.988, 7.881, 5.851], [8.083, 5.136, 11.292], [2.479, 3.664, 11.197], [4.939, 6.402, 5.192], [7.831, 2.153, 5.762], [0.039, 1.557, 11.612], [0.578, 6.546, 9.676], [4.55, 7.909, 7.273], [4.818, 1.632, 10.012], [6.599, 3.22, 7.82], [0.977, 0.293, 7.734], [2.572, 4.368, 7.953], [7.532, 2.406, 11.595], [0.053, 10.393, 9.02], [3.888, 9.068, 15.175], [7.403, 8.96, 10.313], [10.41, 6.859, 5.131], [5.272, 8.25, 11.802], [3.802, 6.824, 6.308], [7.66, 2.28, 9.986], [9.294, 2.764, 6.197], [8.114, 4.763, 9.666], [5.089, 1.95, 5.925], [6.469, 7.711, 10.837], [2.722, 3.948, 9.579], [7.906, 3.385, 8.797], [0.564, 0.405, 12.571], [3.947, 0.714, 7.826], [3.956, 0.045, 11.96], [9.305, 6.053, 7.347], [10.427, 1.129, 10.042], [6.349, 5.993, 7.302], [7.027, 5.001, 17.683], [4.668, 1.464, 11.592], [7.565, 9.588, 8.796], [6.233, 4.165, 5.366], [0.527, 7.539, 12.105], [6.339, 5.727, 5.696], [6.504, 0.295, 8.571], [4.959, 0.401, 8.984], [1.108, 7.81, 10.617], [2.498, 0.951, 5.681], [7.126, 8.416, 7.777], [6.422, 2.822, 6.233], [9.533, 4.225, 5.471], [6.601, 4.617, 15.056], [5.726, 7.037, 9.565], [3.756, 2.776, 12.004], [4.494, 9.526, 9.673], [5.906, 7.376, 8.008], [1.792, 0.248, 19.751], [9.338, 0.064, 16.663], [1.801, 3.631, 17.683], [8.785, 7.038, 23.441], [5.276, 4.594, 19.136], [1.781, 8.292, 21.856], [4.375, 5.574, 17.693], [1.784, 0.318, 22.051], [3.534, 9.705, 22.34], [5.284, 8.293, 21.858], [8.884, 1.831, 19.833], [0.037, 5.888, 23.864], [3.534, 3.082, 23.811], [8.784, 5.566, 22.054], [0.034, 8.328, 23.813], [5.282, 3.042, 21.855], [7.03, 3.08, 23.81], [7.033, 8.331, 23.816], [3.535, 0.642, 23.865], [3.487, 4.479, 20.168], [3.643, 9.819, 20.196], [2.239, 7.435, 18.768], [3.534, 4.453, 22.34], [0.034, 9.703, 22.342], [10.372, 6.133, 17.667], [7.793, 1.321, 16.017], [0.035, 3.08, 23.809], [7.033, 0.641, 23.869], [1.784, 3.043, 21.855], [7.47, 9.479, 16.899], [10.148, 8.737, 17.61], [3.535, 5.891, 23.867], [3.133, 1.833, 19.55], [8.783, 8.293, 21.858], [5.286, 0.317, 22.05], [3.78, 8.652, 18.409], [3.9, 0.156, 15.632], [5.283, 5.567, 22.051], [8.654, 7.211, 19.333], [7.034, 9.703, 22.344], [9.179, 3.798, 15.785], [1.786, 7.038, 23.438], [5.311, 1.058, 19.899], [2.415, 10.24, 17.955], [7.473, 8.812, 18.796], [8.783, 0.316, 22.055], [3.516, 8.043, 16.441], [5.285, 1.788, 23.438], [6.991, 1.897, 20.224], [8.784, 1.789, 23.44], [5.283, 7.038, 23.44], [7.032, 5.892, 23.864], [8.158, 6.931, 15.968], [6.037, 0.189, 16.096], [5.161, 0.199, 17.961], [0.035, 0.641, 23.865], [1.785, 1.79, 23.438], [0.009, 4.628, 20.093], [0.273, 9.459, 20.165], [0.272, 7.677, 19.123], [7.032, 4.454, 22.34], [0.668, 6.857, 14.995], [0.035, 4.454, 22.339], [9.807, 9.236, 15.221], [0.501, 1.828, 19.801], [7.08, 4.78, 20.193], [8.674, 5.157, 19.023], [1.787, 5.568, 22.048], [7.335, 3.375, 16.401], [3.53, 8.332, 23.81], [8.783, 3.042, 21.856], [1.751, 3.519, 19.714], [6.191, 1.62, 12.238], [0.313, 3.297, 16.317], [3.49, 1.714, 17.224], [5.907, 6.523, 16.213], [0.832, 9.082, 13.637], [2.466, 5.836, 16.477], [8.796, 0.223, 18.683], [5.227, 2.767, 18.463], [1.353, 4.108, 15.102], [9.477, 5.058, 12.022], [5.534, 8.884, 15.126], [5.379, 2.297, 15.742], [2.463, 4.98, 12.091], [5.713, 7.91, 18.326], [6.639, 9.863, 20.194], [2.914, 8.785, 13.971], [4.898, 3.887, 14.068], [0.666, 5.439, 13.203], [8.819, 3.171, 18.353], [9.797, 7.407, 16.16], [0.298, 1.473, 16.377]]}, "structure_after_r2SCAN": {"cell_angstrom": [10.5, 10.5, 29.0], "elements": "Si O O O O O O O O O Si Si O Si O O O O O Si O O Si Si Si O O Si O O O O O Si Si Si Si O O O Si O Si O O Si O Si O O O O O O O Si Si O O Si O Si Si O O Si O O O O O Si Hf Hf O Hf Hf O O O Hf O Hf O O O O O O O O O O O Hf Hf O O O O O O O O O O O Hf O O O Hf O Hf Hf O Hf O O Hf O Hf Hf O O Hf O O Hf O O Hf Hf O Hf O O O Hf O Hf O O Hf O Ti Sm Sm Sm Sm O O O O O O O O O O Sm Sm O Ti O", "tags": "010010000000111110100001100110100011110101010110101010110010011000011110111212122212222222211122112221121221121212111212122211122111212111121221111111111111111111111", "positions_angstrom": [[1.001, 0.464, 6.129], [0.59, 9.235, 9.885], [0.733, 9.462, 5.502], [10.414, 1.648, 5.787], [2.669, 8.241, 10.931], [9.079, 9.995, 8.466], [3.467, 5.588, 7.341], [7.79, 6.24, 5.141], [2.524, 7.428, 5.516], [0.857, 7.606, 7.453], [3.625, 1.691, 6.592], [9.263, 5.832, 5.723], [1.048, 3.094, 11.427], [3.988, 9.146, 11.236], [9.02, 2.107, 12.116], [7.043, 3.994, 11.894], [7.279, 6.591, 11.543], [1.061, 4.887, 7.69], [4.045, 6.054, 14.833], [0.24, 6.236, 8.083], [2.949, 3.075, 7.079], [9.174, 3.035, 7.82], [0.988, 7.881, 5.851], [8.02, 5.179, 11.226], [2.514, 3.779, 11.164], [4.939, 6.402, 5.192], [7.831, 2.153, 5.762], [0.049, 1.769, 11.519], [0.586, 6.578, 9.656], [4.55, 7.909, 7.273], [4.853, 1.696, 9.962], [6.599, 3.22, 7.82], [0.977, 0.293, 7.734], [2.572, 4.368, 7.953], [7.529, 2.453, 11.573], [0.034, 10.461, 9.014], [4.038, 9.552, 14.792], [7.395, 8.974, 10.315], [10.41, 6.859, 5.131], [5.245, 8.272, 11.819], [3.802, 6.824, 6.308], [7.682, 2.284, 9.974], [9.294, 2.764, 6.197], [8.045, 4.797, 9.609], [5.089, 1.95, 5.925], [6.428, 7.754, 10.833], [2.777, 4.033, 9.56], [7.906, 3.385, 8.797], [0.711, 0.699, 12.462], [3.947, 0.714, 7.826], [3.967, 0.162, 11.912], [9.305, 6.053, 7.347], [10.413, 1.25, 9.975], [6.349, 5.993, 7.302], [7.103, 5.426, 17.301], [4.691, 1.554, 11.542], [7.565, 9.588, 8.796], [6.233, 4.165, 5.366], [0.459, 7.606, 12.018], [6.339, 5.727, 5.696], [6.504, 0.295, 8.571], [4.961, 0.414, 8.991], [1.093, 7.866, 10.564], [2.498, 0.951, 5.681], [7.126, 8.416, 7.777], [6.422, 2.822, 6.233], [9.533, 4.225, 5.471], [6.655, 5.167, 14.613], [5.7, 7.06, 9.564], [3.751, 2.848, 11.912], [4.499, 9.563, 9.725], [5.906, 7.376, 8.008], [1.827, 0.792, 19.382], [9.358, 0.561, 16.338], [1.811, 4.207, 17.433], [8.819, 7.604, 23.083], [5.339, 5.094, 18.844], [1.816, 8.859, 21.499], [4.48, 6.213, 17.504], [1.819, 0.884, 21.694], [3.568, 10.271, 21.982], [5.318, 8.859, 21.501], [8.931, 2.438, 19.444], [0.071, 6.455, 23.507], [3.568, 3.648, 23.454], [8.818, 6.132, 21.697], [0.068, 8.894, 23.456], [5.317, 3.608, 21.497], [7.064, 3.647, 23.453], [7.068, 8.897, 23.458], [3.57, 1.208, 23.507], [3.523, 5.025, 19.837], [3.685, 10.376, 19.838], [2.256, 8.013, 18.395], [3.568, 5.019, 21.982], [0.068, 10.269, 21.985], [10.44, 6.66, 17.424], [7.88, 1.869, 15.62], [0.069, 3.646, 23.452], [7.067, 1.207, 23.512], [1.819, 3.609, 21.498], [7.508, 10.054, 16.57], [10.09, 9.253, 17.384], [3.569, 6.457, 23.51], [3.139, 2.372, 19.229], [8.817, 8.859, 21.501], [5.32, 0.883, 21.693], [3.87, 9.217, 18.087], [3.947, 0.657, 15.138], [5.317, 6.133, 21.694], [8.686, 7.726, 19.026], [7.068, 10.27, 21.987], [9.348, 4.361, 15.25], [1.82, 7.604, 23.081], [5.334, 1.618, 19.496], [2.441, 10.773, 17.588], [7.574, 9.385, 18.476], [8.817, 0.883, 21.698], [3.671, 8.63, 16.127], [5.319, 2.354, 23.081], [7.018, 2.505, 19.746], [8.818, 2.355, 23.082], [5.318, 7.604, 23.083], [7.067, 6.458, 23.507], [8.243, 7.403, 15.72], [6.09, 0.774, 15.72], [5.152, 0.735, 17.569], [0.069, 1.207, 23.508], [1.819, 2.356, 23.081], [0.028, 5.16, 19.774], [0.3, 10.019, 19.828], [0.302, 8.218, 18.891], [7.067, 5.02, 21.982], [0.732, 7.232, 14.829], [0.069, 5.02, 21.982], [9.899, 9.668, 14.982], [0.53, 2.359, 19.48], [7.159, 5.31, 19.834], [8.736, 5.708, 18.639], [1.821, 6.134, 21.691], [7.463, 3.96, 15.895], [3.564, 8.898, 23.453], [8.817, 3.608, 21.499], [1.792, 4.04, 19.425], [6.215, 1.64, 12.192], [0.326, 3.744, 16.126], [3.432, 2.286, 16.775], [5.932, 7.107, 15.882], [0.969, 9.281, 13.429], [2.466, 6.382, 16.377], [8.85, 0.813, 18.338], [5.156, 3.308, 18.12], [1.567, 4.302, 14.945], [9.432, 5.086, 11.888], [5.678, 9.438, 14.757], [5.448, 2.834, 15.395], [2.605, 5.069, 12.106], [5.81, 8.517, 18.017], [6.703, 10.453, 19.833], [3.155, 8.982, 13.605], [4.786, 4.441, 13.688], [0.598, 5.53, 13.184], [9.043, 3.732, 17.886], [9.856, 7.901, 15.938], [0.364, 1.95, 16.168]]}, "notes_on_the_results": {"known_limit": "Where our DFT code holds a lanthanide's 4f shell in the core, it uses pslibrary's PAW files with an added f projector. That projector was set by agreement with VASP, so a repeat in VASP isn't wholly independent. "}, "run_times": ["melt and quench of 2 cells with the learned potential PET-MAD, 64 runs (165 atoms): 2,816 to 5,030 s each on 4 vCPUs (AMD EPYC, Intel Xeon).", "r²SCAN relaxation in our DFT code, 128 runs (165 atoms): 167 to 1,316 s each on 16 vCPUs (AMD EPYC, Intel Xeon).", "HSE06 single point in our DFT code, 4 runs (165 atoms): 504 to 948 s each on 16 vCPUs (AMD EPYC, Intel Xeon)."]}